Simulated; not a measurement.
{"title": "A matched pair for the selective deposition of SiO₂: Si(OH)(OtBu)₃, with no inhibitor, on W(110) and on SiO₂", "precursor": "Si(OH)(OtBu)₃ [tris(tert-butoxy)(hydroxy)silane]", "series": ["Selective deposition: Si(OH)(OtBu)₃ [tris(tert-butoxy)(hydroxy)silane], with no inhibitor, on two surfaces. The first is each member in turn, and the second is amorphous SiO₂ with 4.1 OH per nm²", "Selective deposition: each precursor, with no inhibitor, on two surfaces. The first is bare W(110), and the second is amorphous SiO₂ with 4.1 OH per nm²"], "method": "Plane-wave PAW DFT, on periodic slabs. Learned potentials quenched any glass and proposed the poses and paths, and r²SCAN+rVV10 refined the lowest, so it gives the structures, bond lengths and charges. The other functionals' energies are single points on those structures, with hybrids only where the slab has a gap. A lower pose or path may exist, and only a few sorts of first reaction were searched.", "known_errors": "Such calculations failed our test of whether they predict a measured selectivity. A kinetic rule, which we fixed beforehand, turned their energies into a call of growth on one surface, on the other, or with no selectivity. It was right for 22 of 50 published cases (44%), where always saying “no selectivity” is right for 25. Of the 25 selective cases it got 6 and had 3 backwards, and it called 9 of the other 25 selective. Where all the functionals agreed it was right for 19 of 38. On 24 further cases it got 11, as does that same guess. This tests the slabs, the energies and that rule together, and says nothing of any one energy's accuracy. The simpler comparisons of rates that are given here weren't tested themselves, and neither they nor the methods' agreement should be read as a forecast of whether or where a film grows. Each surface is one small, ideal patch, which is taken to stay as it is. A rate is that of the most reactive site that was found, however scarce, so a face with few such sites can seem as reactive as one with many. Steps, grain boundaries, dirt, later reactions, the precursor's decomposition in the gas and the growth of nuclei are left out, so a ratio of first steps' rates isn't a film's selectivity. This method's transition states missed our check against measurements: r²SCAN+rVV10 put 18 of 19, mostly of small molecules on silicon and metals, lower against the gas than experiments do, and was off by 0.38 eV on average (76% of their mean size, or 3.7 decades in a rate at 250 °C), and rev-vdW-DF2 by 0.30 eV (59%). A second check judged r²SCAN+rVV10's mean errors by pass marks that we fixed beforehand. Its measurements are mostly of small molecules, and its desorptions mostly of weakly bound ones, near 200 K. The 55 free-energy barriers to desorption from metals were 22% off, mostly too high, which passes, but is no better than guessing one value for all (rev-vdW-DF2 was 30% off, mostly too low, and misses). Without Au and Ag r²SCAN+rVV10's error is 32%, which would miss. The 31 on bare oxides and graphite were 18% off, which passes (rev-vdW-DF2 was 29% off, and misses). The 20 prefactors of desorption were 1.5 decades off, mostly too high, which only just passes, but is no better than guessing one value for all. The 16 free-energy barriers to a first reaction on metals were 26% off, mostly too low, which misses (rev-vdW-DF2 was 26% off, mostly too low, and misses). The 14 free-energy barriers to a layer's decomposition on metals were 51% off, mostly too high, which misses, and is no better than guessing one value for all (rev-vdW-DF2 was 50% off, and misses). The worst was four times too high, in a perfect layer that left its fragments no free site, and 3 more layers gave no value. The 10 chances that a precursor reacts at a collision were 4.2 decades off, too high in 8, which misses, and is no better than guessing one value for all (rev-vdW-DF2 was 4.0 decades off, too high in 8, and misses). About half of those references are our estimates from the dose that saturates a face, whereas the calculation is for its best site. The 12 chances that H₂ or CH₄ reacts at a collision with a metal were 1.6 decades off, too high in 12, which passes (rev-vdW-DF2 was 1.0 decades off, too high in 10, and passes). The 43 full layers' densities were 27% off, which misses. On metals the outcome was right for 42 of 43 molecules that react on heating, and 18 of 27 that leave whole, which misses. Another 5 of its slowest cases hadn't ended. No rate was checked for a precursor of Mo, Ru or Hf, on a native oxide, or for any precursor on a layer. The SiO₂ slab isn't in its lowest form. The values here count from the slab as it was prepared, unless they say otherwise.", "definitions": "Energies are electronic ones, in eV, with no zero-point term. A binding energy, a top and a reaction energy count from the surface and the molecule apart, and are negative where they lie lower. A reaction's top is its highest saddle, or what stands in for one, and its products may lie higher still. Its barrier is that top above the whole molecule's bound state, as it's given. No barrier was searched between that state and the gas or a path's start, so the desorption barrier is taken as the binding's size. A reaction's values are those of the site where its path was followed, and its product may lie lower at another. A table of the fastest reaction's rates takes each method's own fastest at each temperature. A star marks what is bound to the surface, and ·H a molecule or ligand that has taken up a hydrogen.", "rates": {"about": "Rates are by transition-state theory, from each named method's energies on r²SCAN+rVV10's structures, with a value for each temperature. The spread is the range of the methods' logarithms. rev-vdW-DF2 and optB88-vdW are close kin, so their agreement shows little. Gases are ideal, with their translation, rigid rotation, symmetry number and spin. Calculated vibrations are r²SCAN+rVV10's harmonic ones, of the whole molecule and of the surface's light atoms that it engages. A small imaginary one counts as real, and any under 50 cm⁻¹ is raised to that. Estimated vibrations come from a rule of ours, which turns a gas's rigid motions into soft vibrations and is fitted to calculated ones, so their prefactors are only typical ones. On 919 calculated states, most of them outside that fit, it misses the free energy's thermal part by 12% on average (about 13-fold in a rate at 280 °C), and by far more with bulky ligands, so it's shifted to match a like calculated state where there is one. Every site is taken to cover 0.2 nm², to match the calculated one, to ignore its neighbours and to trap each molecule that strikes it while it's empty. Desorption follows from that by detailed balance. “At once” marks a constant over kT/h, about 10¹³ s⁻¹, where this theory fails and no spread is given. A reaction's rate is how fast an unreacted site is converted for good, if that were its only reaction. A product can fall back until its by-product leaves, or until a further step uses it up, which is assumed to take a second. Only the time that a site spends unreacted is counted, so a rate can exceed that step's. An H atom that splits off an arriving molecule on a metal is assumed not to return. The rate includes the wait for a molecule, so it can't exceed the collisions, and methods that all reach that limit may still differ on the barrier. Tunnelling, other conformers and a weakly bound molecule's free gliding are left out, so the spread isn't the whole error. These are single steps on an ideal face, and not rates of growth.", "celsius": [150, 250, 350], "pressures_Pa": {"precursor": 10}}, "surfaces": {"W(110)": {"is": "bare W(110)", "work_function_eV": {"r²SCAN+rVV10": 4.99}}, "SiO₂": {"is": "amorphous SiO₂ with 4.1 OH per nm²", "note": "This is one patch of 1.5 nm² of one glass, whose sites differ from each other and from other patches'. It has strained small rings, and hollows about 5 Å deep.", "slab's_band_edges_from_the_vacuum_eV": {"r²SCAN+rVV10": {"highest_filled": -8.15, "lowest_empty": -1.93}, "HSE06-D3(BJ)": {"highest_filled": -9.09, "lowest_empty": -1.75}}}}, "precursor_on_the_clean_surfaces": {"W(110)": {"cell": "1.13 nm², 64 atoms before the gas, 3×3 k-points and 540 eV", "doubts": ["Some of these results are doubtful; see the notes after them."], "whole_molecule": {"held_by": "2 bonds between its Si and the face's W and 4 bonds between its O and the face's W", "shortest_distances_Å": {"its Si to the face's W": 2.66, "its O to the face's W": 2.16}, "its_most_stretched_bond": "Si–O, by 22%", "bader_charge_of_the_bound_molecule_e": -1.03, "binding_energy_eV": {"r²SCAN+rVV10": -2.05, "rev-vdW-DF2": -1.57, "optB88-vdW": -1.61, "spread": "0.48 eV (23%)"}, "vibrations": "calculated", "desorption": {"log10_prefactor_per_second_at_250_C": 20.9, "log10_rate_constant_per_second": {"r²SCAN+rVV10": [-3.9, 0.8, 4.0], "rev-vdW-DF2": [1.8, 5.5, 7.9], "optB88-vdW": [1.3, 5.1, 7.6], "spread": [5.7, 4.7, 3.9]}}}, "fastest_reaction_by_r²SCAN+rVV10_at_250_C": {"equation": "Si(OH)(OtBu)₃ → Si(OH)(OtBu)₂* + OtBu*", "doubts": ["Some of these results are doubtful; see the notes after them."], "sort": "scission of its Si–OtBu bond", "lengths_at_its_top_Å": {"Si–O, parting": 1.96}, "bader_charge_of_the_gas's_atoms_at_its_end_e": -1.26, "barrier_eV": {"r²SCAN+rVV10": 0.19, "rev-vdW-DF2": 0.08, "optB88-vdW": 0.06, "spread": "0.13 eV (68%)"}, "top_eV": {"r²SCAN+rVV10": -1.87, "rev-vdW-DF2": -1.49, "optB88-vdW": -1.55, "spread": "0.38 eV (20%)"}, "reaction_energy_eV": {"r²SCAN+rVV10": -3.33, "rev-vdW-DF2": -2.8, "optB88-vdW": -2.87, "spread": "0.53 eV (16%)"}, "vibrations": "calculated and estimated", "log10_prefactor_per_second_at_250_C": 12.8, "notes_on_the_results": {"doubts": ["On its path the molecule comes near its periodic image, so the values include that contact.", "Its reaction energy is that of a lower form of the product, to which no way was calculated."]}}, "log10_rate_of_the_fastest_reaction_per_site_per_second": {"r²SCAN+rVV10": [4.2, 4.2, 4.1], "rev-vdW-DF2": [4.2, 4.2, 4.1], "optB88-vdW": [4.2, 4.2, 4.1], "spread": [0.0, 0.0, 0.0]}, "other_reactions": [{"equation": "Si(OH)(OtBu)₃ → Si(OtBu)₃* + OH*", "doubts": ["Some of these results are doubtful; see the notes after them."], "r²SCAN+rVV10": {"top_eV": -1.96, "reaction_energy_eV": -2.61}, "notes_on_the_results": {"doubts": ["On its path the molecule comes near its periodic image, so the values include that contact."]}}, {"equation": "Si(OH)(OtBu)₃ → C₁₂H₂₇O₄Si* + H*, by C–H scission", "doubts": ["Some of these results are doubtful; see the notes after them."], "r²SCAN+rVV10": {"top_eV": -1.57, "reaction_energy_eV": -2.7}, "notes_on_the_results": {"doubts": ["On its path the molecule comes near its periodic image, so the values include that contact."]}}], "notes_on_the_results": {"doubts": ["The bound molecule comes within 2.5 Å of its periodic image, so its energy includes that contact.", "The bound molecule has a bond far longer than in the gas (Si–O, by 22%), so it's only loosely called whole."]}}, "SiO₂": {"cell": "1.45 nm², 101 atoms before the gas, 1×1 k-points and 540 eV", "whole_molecule": {"held_by": "2 hydrogen bonds between its O and the face's H", "shortest_distances_Å": {"its O to the face's H": 1.61}, "bader_charge_of_the_bound_molecule_e": 0.08, "binding_energy_eV": {"r²SCAN+rVV10": -1.54, "rev-vdW-DF2": -1.44, "optB88-vdW": -1.87, "HSE06-D3(BJ)": -1.63, "ωB97M-V": -1.57, "spread": "0.43 eV (28%)"}, "vibrations": "calculated", "desorption": {"log10_prefactor_per_second_at_250_C": 19.8, "log10_rate_constant_per_second": {"r²SCAN+rVV10": [2.5, 5.8, 8.0], "rev-vdW-DF2": [3.6, 6.7, 8.8], "optB88-vdW": [-1.4, 2.7, 5.4], "HSE06-D3(BJ)": [1.4, 4.9, 7.3], "ωB97M-V": [2.2, 5.6, 7.8], "spread": [5.0, 4.0, 3.4]}}}, "fastest_reaction_by_r²SCAN+rVV10_at_250_C": {"equation": "Si(OH)(OtBu)₃ → C₁₂H₂₇O₄Si* + H*, by O–H scission, opening one of the face's Si–O bonds", "doubts": ["Some of these results are doubtful; see the notes after them."], "sort": "scission of its O–H bond", "lengths_at_its_top_Å": {"O–H, parting": 1.16, "O–Si, parting": 1.85, "H–O, forming": 1.24, "O–Si, forming": 1.78}, "bader_charge_of_the_gas's_atoms_at_its_end_e": -0.14, "barrier_eV": {"r²SCAN+rVV10": 1.27, "rev-vdW-DF2": 1.26, "optB88-vdW": 1.32, "HSE06-D3(BJ)": 1.3, "ωB97M-V": 1.3, "spread": "0.06 eV (5%)"}, "top_eV": {"r²SCAN+rVV10": -0.26, "rev-vdW-DF2": -0.18, "optB88-vdW": -0.54, "HSE06-D3(BJ)": -0.33, "ωB97M-V": -0.26, "spread": "0.36 eV (138%)"}, "reaction_energy_eV": {"r²SCAN+rVV10": -1.61, "rev-vdW-DF2": -1.4, "optB88-vdW": -1.84, "HSE06-D3(BJ)": -1.61, "ωB97M-V": -1.69, "spread": "0.44 eV (27%)"}, "vibrations": "calculated", "log10_prefactor_per_second_at_250_C": 12.6, "notes_on_the_results": {"doubts": ["By r²SCAN+rVV10 at 250 °C its product mostly falls back, so its rate rests on the assumed further step, and would be higher if that is quicker.", "Its reaction energy is that of a lower form of the product, to which no way was calculated."]}}, "log10_rate_of_the_fastest_reaction_per_site_per_second": {"r²SCAN+rVV10": [-1.6, -2.0, -2.8], "rev-vdW-DF2": [-1.9, -3.7, -3.6], "optB88-vdW": [-2.2, -1.2, -0.5], "HSE06-D3(BJ)": [-2.0, -2.0, -2.6], "ωB97M-V": [-1.9, -1.3, -2.9], "spread": [0.6, 2.5, 3.1]}, "other_reactions": [{"equation": "O–H* + Si(OH)(OtBu)₃ → O–Si(OH)(OtBu)₂* + tBuOH", "r²SCAN+rVV10": {"top_eV": -0.19, "reaction_energy_with_the_by_product_in_the_gas_eV": -1.13}}, {"equation": "OH* + Si(OH)(OtBu)₃ → C₁₂H₂₇O₄Si* + H₂O", "r²SCAN+rVV10": {"top_eV": -0.05, "reaction_energy_with_the_by_product_in_the_gas_eV": -0.79, "the_same_with_the_product_settled_to_a_lower_form_which_the_rates_do_not_use_eV": -0.9}}, {"equation": "O–H* + Si(OH)(OtBu)₃ → O–Si(OtBu)₃* + H₂O", "r²SCAN+rVV10": {"top_eV": 0.05, "reaction_energy_with_the_by_product_in_the_gas_eV": -1.06}}]}}, "comparison": {"about": "These are calculated steps on ideal slabs, and no forecast of whether or where a film grows, even where the methods agree. A rule that we built on such steps called 22 of 50 published cases of selective deposition rightly (44%), where always saying “no selectivity” gets 25. What follows comes from the same states as the rates above. The precursor's uptake is how often an empty site gains it for at least a second. Where the bound molecule stays that long, every collision is assumed to count, less any that a calculated saddle before that state turns back. Otherwise it's the collisions times the chance of its likeliest reaction that leaves its central atom there. It has a range where a product can fall back or carry that atom off, or where the whole molecule, if it ignored its neighbours, would fill most sites but leaves within a second, as the further step that uses that state up takes a second or no time. Where r²SCAN+rVV10 has a by-product leave within that second, its calculated exit is the further step, and gives no range.", "log10_of_the_precursor's_uptake_on_W(110)_over_that_on_SiO₂": {"r²SCAN+rVV10": ["0.0 to 4.1", "4.7 to 6.1", "5.1 to 6.9"], "rev-vdW-DF2": ["0.0 to 5.4", "5.5 to 7.8", "5.8 to 7.7"], "optB88-vdW": [0.0, "0.0 to 3.9", "2.9 to 4.6"], "spread": [5.4, 5.5, 3.1]}, "at_250_C": "By r²SCAN+rVV10, on W(110) the precursor is taken up by reacting (Si(OH)(OtBu)₃ → Si(OH)(OtBu)₂* + OtBu*), at about 10^4 s⁻¹. On SiO₂ the precursor is taken up by reacting (Si(OH)(OtBu)₃ → C₁₂H₂₇O₄Si* + H*, by O–H scission, opening one of the face's Si–O bonds), at about 10^-2 s⁻¹, or at about 10^-1 s⁻¹ if that product, which can fall back, is used up at once. Its calculated uptake is at least tenfold faster on W(110) by r²SCAN+rVV10 and rev-vdW-DF2, but left undecided between the two by optB88-vdW. It's over 1 s⁻¹ on both by optB88-vdW."}, "run_times": {"about": "Measured hours of all the calculations that this pair draws on, most of which other records share. A card is a GPU.", "programs": ["dft", "dft", "PET-MAD-S 1.6.0", "simple-dftd3 1.7"], "r²SCAN+rVV10": {"core_hours": 1078.51}, "rev-vdW-DF2": {"core_hours": 61.17}, "optB88-vdW": {"core_hours": 52.47}, "HSE06-D3(BJ)": {"core_hours": 31.75}, "ωB97M-V": {"core_hours": 101.41, "card_hours": 0.01}, "searches, and other runs": {"core_hours": 314.65, "card_hours": 0.14}}}